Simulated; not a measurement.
{"formula": "MgTe", "space_group": "R-3m", "property": "relaxed structure and formation energy", "method": {"name": "r²SCAN+rVV10", "program": "dft", "known_error": "On layered crystals in our tests, it missed measured formation enthalpies by 0.08 eV per atom and volumes by 1.9% on average. Its competing phases and elements may have used any of our builds. Put on one zero, their energies agreed within 0.13 meV per atom in nine of ten, but about one magnetic run in fifty ended in another state."}, "notes": ["The values with spin–orbit coupling rest on a further run, with no atom moved. All the others leave it out.", "The hull is built from a list of measured and predicted phases of these elements, in the same method. Most of those were relaxed by a learned potential and then loosely by DFT, which in a few left the potential's cell as it was.", "The formation energy is relative to hcp Mg and trigonal Te.", "The gap in r²SCAN+rVV10 is typically 20 to 30% too narrow, by our tests.", "With spin–orbit coupling a gap in r²SCAN+rVV10 is usually too narrow, so it needn't be nearer the real one than the gap without."], "structure": {"cell": {"a": 4.633, "c": 21.358}, "sites": [["Mg", "6c", 0, 0, 0.1173], ["Te", "6c", 0, 0, 0.2526]], "relaxed_in": "r²SCAN+rVV10", "before_relaxation": {"source": "a calculated one from the Alexandria database", "space_group": "R-3m", "cell": {"a": 4.67, "c": 24.591}, "sites": [["Mg", "6c", 0, 0, 0.124], ["Te", "6c", 0, 0, 0.2423]]}}, "values": {"formation_energy_eV_per_atom": -0.958, "energy_above_hull_meV_per_atom": 71, "cohesive_energy_eV_per_atom": 3.12, "band_gap_eV": 2.47, "gap_is_direct": false, "least_direct_gap_eV": 2.73, "density_g_per_cm3": 3.81, "volume_Å3_per_atom": 33.08, "magnetic_order": "none", "formation_energy_with_spin_orbit_eV_per_atom": -0.949, "band_gap_with_spin_orbit_eV": 2.33, "least_direct_gap_with_spin_orbit_eV": 2.59, "dimensions_of_bonding": 2, "is_polar": false, "nearest_neighbours_Å": {"Mg–Te": 2.79}, "neighbours": {"Mg": "4 Te (3 at 2.79 and 1 at 2.89 Å) [MgTe₄ tetrahedron, angles 106 to 112°]", "Te": "4 Mg (3 at 2.79 and 1 at 2.89 Å)"}, "shortest_distances_of_other_pairs_Å": {"Mg–Mg": 3.41}, "lowest_mixture_of_other_formulas": [{"formula": "MgTe2", "space_group": "Pa-3", "share_of_atoms": 0.75, "formation_energy_eV_per_atom": -0.716, "structure_is_from": "the Materials Project"}, {"formula": "Mg", "share_of_atoms": 0.25}], "energy_above_that_mixture_meV_per_atom": -422}, "measured": ["Measured on MgTe (phase not stated): band gap 3.49 eV.", "Measured on MgTe (F-43m): band gap 3.67 eV (2 K).", "Measured on MgTe (phase not stated): band gap 3.5 eV (approximate value).", "Measured on MgTe (F-43m): band gap 3.5 eV (quoted in the Experimental column of Table 1).", "Measured on MgTe (zincblende, F-43m): band gap 3.4 eV (direct, low temperature).", "Measured on MgTe (phase not stated): cohesive energy 571 kJ/mol, or 2.96 eV per atom (heats of formation).", "Measured on MgTe (phase not stated): cohesive energy 132 kcal/mol (four-coordinate structure).", "Measured on MgTe (wurtzite, P63mc): density 3.85 g/cm³.", "Measured on MgTe (wurtzite, P63mc): density 3.86 g/cm³ (calculated density).", "Measured on MgTe (phase not stated): formation enthalpy -209.3 kJ/mol (298.15 K).", "Measured on MgTe (phase not stated): formation enthalpy -50 kcal/mol (298 K).", "Measured on MgTe (phase not stated): formation enthalpy -50 kcal/mol, or -1.08 eV/atom (298 K).", "Measured on MgTe (P63mc): volume 33.00 Å³/atom (diffraction)."], "notes_on_the_results": {"notes": ["DFT reaches this structure both by itself and after a learned potential has taken the relaxation's first steps. No distortion of lower symmetry was looked for, except any that an order of spins or orbitals brings, so the crystal may be unstable against one.", "Through its 4 Te, Mg shares edges with 3 Mg, and corners with 6 Mg (Mg–Te–Mg 112°).", "The strongest bonds, judged by their lengths, form layers, and the shortest contact between those is Te–Te at 4.37 Å.", "The crystal lies 71 meV per atom above another structure of this formula, a measured one (COD 1538744) in space group P6_3mc. That structure has a formation energy of −1.029 eV per atom and 33.2 Å³ per atom, and is listed with 4 atoms in its primitive cell. On its own mesh of k-points, that structure's gap is 3.2 eV in r²SCAN+rVV10.", "No moments survive from a start with parallel spins.", "The band gap is indirect, from Γ to the zone-boundary point k = (0, 0.5, 1). The least direct gap lies at Γ. Here k is in the reciprocal axes of the conventional cell."]}, "run_times": {"relaxation_and_ground_state": ["The learned potential PET-MAD, first guess at the structure, which DFT may not use (4 atoms): 13 s on 4 vCPUs (AMD EPYC).", "r²SCAN+rVV10 single point, 3 runs (4 atoms): from 4 s (49 k-points) to 7 s (108 k-points, spin-polarised) on 4 vCPUs (AMD EPYC), summing to 17 s.", "r²SCAN+rVV10 relaxation, 4 runs (4 atoms): from 7 s (49 k-points, 5 steps) to 10 s (320 k-points, 5 steps) on 4 vCPUs (AMD EPYC), summing to 33 s.", "r²SCAN+rVV10 single point with band energies, 2 runs (4 atoms, 108 k-points): 4 s (bands at 13 k-points) and 6 s (bands at 48 k-points) on 4 vCPUs (AMD EPYC).", "r²SCAN+rVV10+SOC single point with band energies (4 atoms, 49 k-points, bands at 7 k-points): 6 s on 4 vCPUs (AMD EPYC).", "r²SCAN+rVV10+SOC single point with band energies (4 atoms, 49 k-points, with a search for the band edges over many further k-points): 5 s on 16 vCPUs (AMD EPYC).", "Together these used 6.6 vCPU-minutes."]}}